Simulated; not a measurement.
{"formula": "BN", "space_group": "P6_3/mmc", "property": "a dopant's or impurity's charge states, levels and formation energy", "of": {"defect": "interstitial Cr"}, "series": ["Guests between the atoms in BN (P6_3/mmc)", "Cr between the atoms in different crystals"], "results": {"r²SCAN+rVV10": {"method": {"name": "r²SCAN+rVV10 supercell at one k-point, searched from several starting structures in PBEsol, corrected for its size, and set against HSE06's band edges, with the energies of the states that are stable or nearly so from a larger supercell of 200 atoms", "program": "VASP 6.6.1 for the supercells and the alignment of the band edges, and our DFT code for the host's permittivities, gap in HSE06 and competing phases, with our own scripts for the search, the relaxations and the size correction", "known_error": "As it's run here, against 10 measured levels of interstitials (all in Si or Ge), this method was 0.08 eV off on average, or 7% of the gap (18% at worst), where guessing mid-gap is 27% off. Any that it didn't find in the gap (2) count as at its edge. That passed our mark. The tests of the method as it's run here weren't blind: the calculation, and our rules for which values count, were refined after results on those cases had been seen, though nothing was fitted to them. Formation energies were checked only for 8 interstitial 3d metals in Si, and were 0.43 eV (16%) from measured ones on average, and mostly too low.", "formation_energies": "They are VASP's, all lowered by 0.01 eV, which is our DFT code's difference from it on single points at a charge of +1, each with its own elements. That is because VASP's PAW files here are lighter."}, "values": {"host_band_gap_in_HSE06_eV": 5.51, "stable_charges": [2, 1, 0, -1], "transition_levels": [{"charges": "+2/+1", "above_valence_band_eV": 1.43, "below_conduction_band_eV": 4.08}, {"charges": "+1/0", "above_valence_band_eV": 3.61, "below_conduction_band_eV": 1.9}, {"charges": "0/-1", "above_valence_band_eV": 5.26, "below_conduction_band_eV": 0.25}], "formation_energy_with_fermi_level_at_valence_band_top_eV": {"+3": -0.42, "+2": -0.6, "+1": 0.83, "0": 4.44, "-1": 9.7, "-2": 15.6}, "formation_energy_with_fermi_level_in_mid_gap_eV": 3.59, "growth_for_these_energies": {"favours_the_defect": "most", "chemical_potentials_from_elements_at_0_K_eV": {"Cr": 0.0}, "in_equilibrium_with": ["elemental Cr"]}, "unpaired_electrons": {"+2": 4, "+1": 5, "0": 0, "-1": 3}, "capture_of_a_carrier": {"charge_before": 2, "captures": "electron", "zero_phonon_line_eV": 4.08, "relaxation_energy_eV": 0.82, "mean_phonon_energy_meV": null, "huang_rhys_factor": null, "classical_barrier_to_nonradiative_capture_eV": null, "emission_peak_if_radiative_eV": 3.26, "emission_width_at_300_K_eV": null}}, "bader_charges": {"method": "Bader's partition of r²SCAN+rVV10's density in our DFT code, on VASP's structures and spins, in units of e. They are usually much smaller than formal charges.", "by_the_cell's_charge": {"+2": {"guest": 1.35, "nearest_neighbours": [{"element": "B", "count": 6, "mean_charge": 2.28, "in_the_perfect_crystal": 2.31}, {"element": "N", "count": 6, "mean_charge": -2.27, "in_the_perfect_crystal": -2.31}]}, "+1": {"guest": 0.98, "nearest_neighbours": [{"element": "B", "count": 5, "mean_charge": 2.27, "in_the_perfect_crystal": 2.31}, {"element": "N", "count": 5, "mean_charge": -2.31, "in_the_perfect_crystal": -2.31}]}, "0": {"guest": 0.75, "nearest_neighbours": [{"element": "B", "count": 6, "mean_charge": 2.2, "in_the_perfect_crystal": 2.31}, {"element": "N", "count": 6, "mean_charge": -2.32, "in_the_perfect_crystal": -2.31}]}, "−1": {"guest": 0.71, "nearest_neighbours": [{"element": "B", "count": 6, "mean_charge": 2.12, "in_the_perfect_crystal": 2.31}, {"element": "N", "count": 6, "mean_charge": -2.33, "in_the_perfect_crystal": -2.31}]}}}, "second_code": {"method": "Our DFT code repeated the stable states in r²SCAN+rVV10 as single points on VASP's structures and spins, with its own PAW files and its own energies of the elements. It then searched each for a lower electronic state, with the spin free and the atoms held. The structures, the band edges, any change in a larger supercell and any hydrogen-like estimate are taken from the first calculation, so those aren't checked.", "levels_above_valence_band": {"(+2/+1)": {"VASP_eV": 1.43, "dft_eV": 1.47, "difference_as_percent_of_the_gap": 0.7}, "(+1/0)": {"VASP_eV": 3.61, "dft_eV": 3.57, "difference_as_percent_of_the_gap": -0.8}, "(0/−1)": {"VASP_eV": 5.26, "dft_eV": 5.21, "difference_as_percent_of_the_gap": -0.8}}, "formation_energy_from_the_elements_in_mid_gap": {"VASP_eV": 3.6, "dft_eV": 3.59, "difference_as_percent": -0.3}, "search_by_charge": {"+2": "It found no state more than 0.05 eV lower.", "+1": "It found no state more than 0.05 eV lower.", "0": "It found no state more than 0.05 eV lower.", "−1": "It found no state more than 0.05 eV lower."}}}, "HSE06": {"method": {"name": "HSE06 supercell at one k-point, with the atoms relaxed from where r²SCAN+rVV10 left them after a search in PBEsol, and also from where the other hybrid did, and corrected for its size, with r²SCAN+rVV10's changes of energy in a larger supercell of 200 atoms", "program": "Our DFT code, after the semilocal runs in VASP 6.6.1, with our own scripts for the search, the relaxations and the size correction", "known_error": "As it's run here, against 9 measured levels of interstitials (all in Si or Ge), this method was 0.13 eV off on average, or 12% of the gap (28% at worst), where guessing mid-gap is 26% off. Any that it didn't find in the gap (2) count as at its edge. That missed our pass mark, since it lacked over a fifth of the levels. It gave no value for 1 more. The tests of the method as it's run here weren't blind: the calculation, and our rules for which values count, were refined after results on those cases had been seen, though nothing was fitted to them."}, "values": {"host_band_gap_eV": 5.51, "stable_charges": [2, 1, 0, -1], "transition_levels": [{"charges": "+2/+1", "above_valence_band_eV": 1.49, "below_conduction_band_eV": 4.03}, {"charges": "+1/0", "above_valence_band_eV": 3.87, "below_conduction_band_eV": 1.64}, {"charges": "0/-1", "above_valence_band_eV": 5.39, "below_conduction_band_eV": 0.12}], "capture_of_a_carrier": {"charge_before": 2, "captures": "electron", "zero_phonon_line_eV": 4.03, "relaxation_energy_eV": 0.77, "mean_phonon_energy_meV": null, "huang_rhys_factor": null, "classical_barrier_to_nonradiative_capture_eV": null, "emission_peak_if_radiative_eV": 3.26, "emission_width_at_300_K_eV": null}}}, "DD-RSH-CAM": {"method": {"name": "DD-RSH-CAM supercell at one k-point, with the atoms relaxed from where r²SCAN+rVV10 left them after a search in PBEsol, and also from where the other hybrid did, and corrected for its size, with r²SCAN+rVV10's changes of energy in a larger supercell of 200 atoms", "program": "Our DFT code, after the semilocal runs in VASP 6.6.1, with our own scripts for the search, the relaxations and the size correction", "known_error": "As it's run here, against 9 measured levels of interstitials (all in Si or Ge), this method was 0.23 eV off on average, or 20% of the gap (54% at worst), and mostly too high, where guessing mid-gap is 26% off. Any that it didn't find in the gap (2) count as at its edge. That missed our pass mark, since it lacked over a fifth of the levels. It gave no value for 1 more. The tests of the method as it's run here weren't blind: the calculation, and our rules for which values count, were refined after results on those cases had been seen, though nothing was fitted to them."}, "values": {"host_band_gap_eV": 6.73, "stable_charges": [2, 1, 0, -1], "transition_levels": [{"charges": "+2/+1", "above_valence_band_eV": 2.36, "below_conduction_band_eV": 4.37}, {"charges": "+1/0", "above_valence_band_eV": 5.38, "below_conduction_band_eV": 1.35}, {"charges": "0/-1", "above_valence_band_eV": 6.2, "below_conduction_band_eV": 0.53}], "capture_of_a_carrier": {"charge_before": 2, "captures": "electron", "zero_phonon_line_eV": 4.37, "relaxation_energy_eV": 0.73, "mean_phonon_energy_meV": 101, "huang_rhys_factor": null, "classical_barrier_to_nonradiative_capture_eV": 4.55, "emission_peak_if_radiative_eV": 3.64, "emission_width_at_300_K_eV": 0.65}}}}, "agreement": "The functionals r²SCAN+rVV10, HSE06 and DD-RSH-CAM agree that this defect can turn positive (a donor level) or negative (an acceptor level), and that it is stable at a charge of +2, +1, 0 and −1. A level counts here however deep it is, and needn't dope the crystal. Of the levels that can be compared, (+1/0) differs most: r²SCAN+rVV10, HSE06 and DD-RSH-CAM put it 66%, 70% and 80% of the way up their gaps, and differ by 14% of the gap. These results aren't independent: the hybrids start from r²SCAN+rVV10's structures and spins, or from each other's, and try no other charge, and r²SCAN+rVV10 takes HSE06's band edges. At a charge of 0 their spins differ, with a net moment of 0 μB in r²SCAN+rVV10, 0 μB in HSE06 and 4 μB in DD-RSH-CAM.", "formation_energy_from_the_elements_in_mid_gap": {"about": "The guest comes from its element at 0 K, and any atom that it replaces returns to its own, so no compound limits their chemical potentials. The Fermi level is in the middle of HSE06's gap, and each method has its own lowest charge there. The elements have r²SCAN's structures and magnetic orders in each method, but for weak moments and moves worth under 0.05 eV, and any change that r²SCAN found in a larger supercell is added in each. Unless it's noted otherwise, the r²SCAN and rev-vdW-DF2 values are VASP's, shifted by our DFT code's difference from it on single points in r²SCAN. The HSE06 value comes from the same code and supercells as its levels, with no dispersion forces. The rev-vdW-DF2 value comes from single points in VASP on r²SCAN's structures and spins, at each charge within 0.5 eV of the lowest in r²SCAN. HSE06's and rev-vdW-DF2's formation energies haven't been checked against measurements. HSE06's value rests on elemental Cr, and a hybrid is poorly suited to a magnetic metal.", "r²SCAN+rVV10": {"program": "VASP, shifted towards our DFT code", "charge": 1, "energy_eV": 3.59}, "HSE06": {"program": "our DFT code", "charge": 1, "energy_eV": 3.31, "by_charge_with_fermi_level_at_valence_band_top_eV": {"+2": -0.94, "+1": 0.55, "0": 4.42, "−1": 9.82}}, "rev-vdW-DF2": {"program": "VASP, shifted towards our DFT code", "charge": 1, "energy_eV": 4.11}, "agreement": {"on_the_sign": "they agree", "spread_eV": 0.8, "spread_as_percent_of_the_mean_size": 22}}, "explaining_quantities": {"about": "These are for the first supercell, and the charges that came out stable, except those whose energy is only an estimate. Each functional relaxes from the last one's structure, and stops once it's predicted to gain under 8 meV more (16 in r²SCAN, after its first step), so distances may be a few hundredths of an Å off its own minimum, or still the last one's. One k-point can split bonds that should be equal, by as much as 6% for a soft centre in a narrow gap, and so a splitting of that size doesn't show a real distortion. A guest's move off its site may be false too. Orbitals are Kohn–Sham ones at the supercell's one k-point, which misses the band edges, and count from that functional's own valence-band top with no correction for the cell's charge, so they aren't transition levels. The nearest atoms needn't all be bonded.", "host_band_edges_on_r²SCAN+rVV10's_structure_with_the_mean_potentials_aligned": {"r²SCAN+rVV10": {"valence_band_top_eV": 0.0, "conduction_band_bottom_eV": 4.76}, "HSE06": {"valence_band_top_eV": -0.55, "conduction_band_bottom_eV": 4.96}}, "host_static_permittivity_in_r²SCAN_principal_values": [3.2, 6.3, 6.3], "r²SCAN+rVV10": {"moments_and_shares": "within VASP's atomic spheres", "by_charge": {"+2": {"nearest_atoms_Å": {"N": [2.19, 2.19, 2.24, 2.25, 2.4, 2.41], "B": [2.37, 2.37, 2.41, 2.41, 2.45, 2.45]}, "largest_move_of_a_host_atom_Å": 0.32, "the_cell's_moment_μB": 4, "moment_on_the_guest_μB": 3.31, "highest_filled_orbital": {"eV": 0.88, "percent_on_the_guest": 73}, "lowest_empty_orbital": {"eV": 1.9, "percent_on_the_guest": 77}}, "+1": {"nearest_atoms_Å": {"N": [2.18, 2.28, 2.31, 2.6, 2.6, 2.69], "B": [2.25, 2.35, 2.36, 2.58, 2.6]}, "largest_move_of_a_host_atom_Å": 0.41, "the_cell's_moment_μB": 5, "moment_on_the_guest_μB": 3.75, "highest_filled_orbital": {"eV": 1.78, "percent_on_the_guest": 79}, "lowest_empty_orbital": {"eV": 4.11, "percent_on_the_guest": 48}}, "0": {"nearest_atoms_Å": {"N": [2.21, 2.21, 2.21, 2.21, 2.21, 2.21], "B": [2.21, 2.21, 2.21, 2.21, 2.21, 2.21]}, "largest_move_of_a_host_atom_Å": 0.05, "the_cell's_moment_μB": 0, "highest_filled_orbital": {"eV": 2.95, "percent_on_the_guest": 93}, "lowest_empty_orbital": {"eV": 5.03, "percent_on_the_guest": 51}}, "-1": {"nearest_atoms_Å": {"B": [2.14, 2.17, 2.21, 2.27, 2.37, 2.42], "N": [2.22, 2.26, 2.31, 2.37, 2.45, 2.46]}, "largest_move_of_a_host_atom_Å": 0.21, "the_cell's_moment_μB": 3, "moment_on_the_guest_μB": 2.58, "highest_filled_orbital": {"eV": 3.65, "percent_on_the_guest": 80}, "lowest_empty_orbital": {"eV": 5.0, "percent_on_the_guest": 12}}}}, "HSE06": {"moments_and_shares": "Hirshfeld's and Voronoi's, in our DFT code", "by_charge": {"+2": {"nearest_atoms_Å": {"N": [2.2, 2.2, 2.23, 2.23, 2.38, 2.38], "B": [2.36, 2.36, 2.4, 2.4, 2.41, 2.41]}, "largest_move_of_a_host_atom_Å": 0.27, "the_cell's_moment_μB": 4, "moment_on_the_guest_μB": 3.55, "highest_filled_orbital": {"eV": 0.3, "percent_on_the_guest": 48}, "lowest_empty_orbital": {"eV": 3.29, "percent_on_the_guest": 68}}, "+1": {"nearest_atoms_Å": {"N": [2.18, 2.28, 2.31, 2.56, 2.57, 2.65], "B": [2.25, 2.34, 2.35, 2.54, 2.57, 2.7]}, "largest_move_of_a_host_atom_Å": 0.38, "the_cell's_moment_μB": 5, "moment_on_the_guest_μB": 4.18, "highest_filled_orbital": {"eV": 1.59, "percent_on_the_guest": 65}, "lowest_empty_orbital": {"eV": 5.09, "percent_on_the_guest": 21}}, "0": {"nearest_atoms_Å": {"N": [2.2, 2.2, 2.2, 2.2, 2.2, 2.2], "B": [2.2, 2.2, 2.2, 2.2, 2.2, 2.2]}, "largest_move_of_a_host_atom_Å": 0.04, "the_cell's_moment_μB": 0, "highest_filled_orbital": {"eV": 2.58, "percent_on_the_guest": 78}, "lowest_empty_orbital": {"eV": 5.86, "percent_on_the_guest": 2}}, "-1": {"nearest_atoms_Å": {"B": [2.15, 2.18, 2.21, 2.27, 2.34, 2.38], "N": [2.23, 2.25, 2.3, 2.36, 2.41, 2.41]}, "largest_move_of_a_host_atom_Å": 0.19, "the_cell's_moment_μB": 3, "moment_on_the_guest_μB": 2.9, "highest_filled_orbital": {"eV": 4.05, "percent_on_the_guest": 33}, "lowest_empty_orbital": {"eV": 5.79, "percent_on_the_guest": 2}}}}, "DD-RSH-CAM": {"moments_and_shares": "Hirshfeld's and Voronoi's, in our DFT code", "by_charge": {"+2": {"nearest_atoms_Å": {"N": [2.22, 2.22, 2.24, 2.24, 2.37, 2.37], "B": [2.37, 2.37, 2.41, 2.41, 2.41, 2.41]}, "largest_move_of_a_host_atom_Å": 0.27, "the_cell's_moment_μB": 4, "moment_on_the_guest_μB": 3.62, "highest_filled_orbital": {"eV": -0.19, "percent_on_the_guest": 16}, "lowest_empty_orbital": {"eV": 5.45, "percent_on_the_guest": 67}}, "+1": {"nearest_atoms_Å": {"N": [2.25, 2.31, 2.34, 2.48, 2.49, 2.55], "B": [2.31, 2.36, 2.37, 2.5, 2.52, 2.59]}, "largest_move_of_a_host_atom_Å": 0.36, "the_cell's_moment_μB": 5, "moment_on_the_guest_μB": 4.29, "highest_filled_orbital": {"eV": 1.27, "percent_on_the_guest": 62}, "lowest_empty_orbital": {"eV": 6.49, "percent_on_the_guest": 12}}, "0": {"nearest_atoms_Å": {"B": [2.28, 2.28, 2.39, 2.39, 2.39, 2.39], "N": [2.36, 2.36, 2.36, 2.36, 2.36, 2.36]}, "largest_move_of_a_host_atom_Å": 0.26, "the_cell's_moment_μB": 4, "moment_on_the_guest_μB": 3.88, "highest_filled_orbital": {"eV": 4.74, "percent_on_the_guest": 22}, "lowest_empty_orbital": {"eV": 6.68, "percent_on_the_guest": 11}}, "-1": {"nearest_atoms_Å": {"B": [2.23, 2.26, 2.26, 2.28, 2.31, 2.32], "N": [2.3, 2.32, 2.33, 2.35, 2.36, 2.36]}, "largest_move_of_a_host_atom_Å": 0.21, "the_cell's_moment_μB": 3, "moment_on_the_guest_μB": 3.42, "highest_filled_orbital": {"eV": 4.94, "percent_on_the_guest": 22}, "lowest_empty_orbital": {"eV": 6.96, "percent_on_the_guest": 2}}}}}, "structure": {"host": {"relaxed_in": "r²SCAN+rVV10", "relaxed_by": "our DFT code", "cell": {"a": 2.501, "c": 6.529}, "sites": [["B", "2c", "1/3", "2/3", 0.25], ["N", "2d", "1/3", "2/3", 0.75]], "starting_structure": "a measured one from the Crystallography Open Database"}, "defect_in_r²SCAN+rVV10": {"supercell_vectors_Å": [[3.751, -6.497, 6.529], [-7.502, 0.0, 6.529], [-5.001, -8.662, 0.0]], "the_16_nearest_atoms_from_the_guest_by_charge_Å": {"+2": [["N", 0.0, 1.42, -1.67], ["N", 0.01, -1.42, 1.67], ["N", -1.23, 0.72, 1.73], ["N", 1.24, -0.72, -1.73], ["B", -1.28, -0.74, 1.84], ["B", 1.29, 0.74, -1.84], ["N", -1.26, -0.73, -1.92], ["N", 1.26, 0.73, 1.92], ["B", -1.29, 0.73, -1.9], ["B", 1.3, -0.73, 1.9], ["B", 0.02, 1.48, 1.95], ["B", -0.01, -1.48, -1.94], ["B", 0.01, -2.91, 1.62], ["B", 0.0, 2.91, -1.62], ["B", -2.52, 1.46, 1.67], ["B", 2.52, -1.46, -1.67]], "+1": [["N", -0.78, -0.47, 1.98], ["B", -0.81, -0.5, -2.04], ["N", -0.78, 0.96, -1.92], ["N", 0.47, -1.21, -1.92], ["B", -0.79, 1.0, 1.98], ["B", 0.49, -1.22, 1.96], ["B", 0.48, 1.7, -1.88], ["N", 0.48, 1.7, 1.9], ["B", 1.75, -0.49, -1.87], ["N", 1.73, -0.47, 1.89], ["N", 1.73, 0.96, -1.83], ["B", 1.74, 0.98, 1.88], ["B", -2.04, -1.2, 1.83], ["N", -2.05, -1.22, -1.92], ["B", -2.04, 1.69, -1.77], ["N", -2.04, 1.7, 1.85]], "0": [["N", -1.24, 0.72, 1.67], ["N", 1.25, -0.72, -1.67], ["N", -1.25, -0.72, -1.68], ["B", 0.0, 1.47, 1.65], ["B", -1.27, -0.73, 1.66], ["B", 0.0, -1.47, -1.65], ["N", 1.25, 0.72, 1.67], ["N", 0.0, -1.44, 1.68], ["B", 1.28, -0.73, 1.65], ["B", 1.27, 0.73, -1.65], ["N", 0.0, 1.44, -1.68], ["B", -1.27, 0.73, -1.66], ["B", -2.51, 1.45, 1.62], ["B", -2.51, -1.45, -1.62], ["B", 0.0, -2.9, 1.62], ["B", 2.51, -1.45, -1.62]], "-1": [["B", 1.14, 0.58, 1.72], ["B", -0.15, 1.32, -1.72], ["B", 1.11, -0.88, -1.71], ["N", 1.1, 0.58, -1.84], ["N", -0.13, 1.3, 1.84], ["B", -1.39, 0.57, 1.71], ["N", 1.12, -0.89, 1.82], ["B", -0.13, -1.61, 1.73], ["N", -1.41, 0.58, -1.82], ["B", -1.41, -0.87, -1.76], ["N", -0.16, -1.61, -1.84], ["N", -1.4, -0.89, 1.82], ["B", 2.35, 1.3, -1.7], ["B", -0.13, 2.73, 1.71], ["N", 2.4, 1.3, 1.75], ["N", -0.15, 2.77, -1.74]]}}}, "notes": {"on all the methods": ["Charges from +4 to −2 were calculated, in a supercell of 96 atoms whose images lie 9.9 Å apart. There, at one mean-value k-point, away from Γ, VASP relaxed 101 defect structures with PBEsol, and then, with r²SCAN+rVV10, the best at each charge that the defect held. A relaxation stops, often at its first step in the second functional, once it is predicted to gain under 4 meV more in the first or 8 meV in the second (16 after its first step), and that gain is counted. One that runs out of steps may have up to 50 meV left. The size correction (after Kumagai and Oba) uses a static permittivity of 3.2 to 6.3 by axis. Of the structures in PBEsol, 56 began from random places, at charges of +3, +2, +1, 0, −1 and −2. Where PBEsol left other forms near the best there, the lowest few were relaxed in r²SCAN+rVV10 too. Last, six in PBEsol began from the best structure of a nearby charge. That stage, with its finds carried to nearby charges, lowered the first supercell's own state by 0.08 eV at +1 and 0.06 eV at −1.", "Only its likeliest places and some random ones were calculated, so a lower one may have been missed.", "A guest that takes a host atom's site, and leaves that atom between the others, can count as this defect too, but the search often misses such forms. The values aren't compared with those of the two as separate defects, which may cost less.", "Only the nearest neighbours are listed, so longer bonds may be left out.", "Every value leaves out spin–orbit coupling, which in r²SCAN+rVV10 hardly changes the host's gap.", "The host was relaxed with its symmetry kept. On a coarser k-mesh that both codes took, VASP's gap with the supercell's PAW files differs from our DFT code's in HSE06 by −0.008 eV (−0.1%), and in DD-RSH-CAM by −0.008 eV (−0.1%).", "DD-RSH-CAM's share of exact exchange comes from the electronic permittivity in r²SCAN, and wasn't made self-consistent. Fitted to the screening in the random-phase approximation on r²SCAN's bands, its inverse range is 1.42 Å⁻¹.", "The search can still miss a lower structure. In 91 settled defects of a random sample, twelve further random starting structures at each charge that they held lowered the least energy at some Fermi level by over 0.1 eV in 11, in r²SCAN's first supercell. The median of those falls was 0.4 eV (17% of the gap), and the largest 1.9 eV. Counting unstable charges too, 27 of 424 states fell by over 0.1 eV. This record's values include no such further random structures.", "At a charge of +1 and −1, the stage with random starts replaced the search's earlier state, for a gain of under 0.5 eV. That earlier state didn't go on to any larger supercell or hybrid, where it could be the lower. ", "To scale any error here, 0.1 eV is 1.8% of this crystal's gap in HSE06. The tests and other runs of ours that the methods' notes cite mostly used earlier builds of the programs."], "on r²SCAN+rVV10": ["Aligned by the mean electrostatic potential, HSE06's valence-band top lies 0.55 eV below r²SCAN+rVV10's, and its conduction-band bottom 0.21 eV above r²SCAN+rVV10's, whose gap is 4.76 eV with the supercell's settings. Unless it is said below, a deep level stays put while those edges move, so its depth changes by that edge's shift.", "With r²SCAN+rVV10, VASP also relaxed the states that are stable or nearly so in a larger supercell, of 200 atoms whose images lie 12.5 Å apart, and corrected them likewise. That changed their energies by 0.00 eV at +3, −0.01 eV at +2, −0.02 eV at +1, −0.05 eV at 0 and −0.05 eV at −1. The results include those changes, while the structures and the relaxation that follows a capture are the first cell's. Any other charge takes the change of the nearest one that was repeated. Counting from the valence-band top, the first cell alone gave (+2/+1) at 1.44 eV; (+1/0) at 3.64 eV; (0/−1) at 5.27 eV.", "At a charge of +2, with four unpaired electrons and 93% of the atoms' spin on one Cr, it has 6 N at 2.19 to 2.41 Å and 6 B at 2.37 to 2.45 Å. At a charge of +1, with five unpaired electrons and 93% of the atoms' spin on one Cr, it has 5 N at 2.18 to 2.60 Å and 5 B at 2.25 to 2.60 Å. At a charge of 0, it has 6 B at 2.21 Å and 6 N at 2.21 Å. At a charge of −1, with three unpaired electrons and 87% of the atoms' spin on one Cr, it has 6 B at 2.14 to 2.42 Å and 6 N at 2.22 to 2.46 Å.", "At a charge of −2 it or the atoms near it can rearrange, but the best such structure that was found misses being stable by 0.38 eV where it comes nearest: it has 6 B at 2.10 to 2.24 Å and 5 N at 2.21 to 2.23 Å, and one N atom has moved 1.0 Å away from it.", "At a charge of +2 the defect can capture an electron from the conduction-band bottom, which frees 4.08 eV. The atoms then move, by 4.4 amu^½ Å in mass-weighted distance, and give 0.82 eV to phonons, so the emission peaks at 3.26 eV. Of that relaxation, 0.12 eV is the correction for the cell's size, mostly for the ions' polarisation beyond it. The motion and its forces are only those within the cell. Any error in HSE06's gap passes into these energies. So this capture's relaxation probably includes a step from one well to another, which one pair of parabolas doesn't describe, and no phonon energy, Huang–Rhys factor, barrier or width is given. This isn't the light of a transition within Cr's own d or f shells, which wasn't calculated. In our tests of an earlier version of this method in GaN, emission peaks were 0.15 to 0.9 eV too low, or 4 to 26% of its gap.", "At a charge of +2 at least one starting structure didn't settle, or moved atoms too far out for this cell, and is left out. Each layer's mean position in its plane was held, since in a supercell one defect can make whole layers slide, as it couldn't in a large crystal. Where Cr has a partly filled d or f shell, its levels are less sure, since r²SCAN misplaces such a shell.", "With the Fermi level less than 0.30 eV above the valence-band top its energy is below zero, so it would form until it had pushed the Fermi level back.", "The size correction reaches 4.2 eV in the first supercell, so the energy at a charge of +3 and +2 is less sure. HSE06 often makes so wide a gap too narrow, by a few tenths of an eV or, in the widest, by over 2 eV, so levels may lie further from one edge or both than is given, and one just inside the true gap may be missed. The edges' error also passes into the formation energies of charged states, and of those with a shallow or localised carrier.", "The chemical potentials rest on energies at 0 K in r²SCAN+rVV10, by our DFT code, of the elements, the host and any competing phases, each relaxed within its symmetry and searched for lower magnetic states in small cells. Those phases were picked from lists of known and predicted crystals by earlier calculations and learned potentials' estimates, so one may have been missed. Unmeasured cells that seem to be only the host with a little of the guest weren't counted."], "on HSE06": ["Our DFT code then relaxed the perfect cell and 13 of the defect's structures in HSE06, on the same lattice but without dispersion forces. The perfect cell's atoms hardly moved. The valence-band top is the perfect cell's highest level, moved by HSE06's step from its k-point to the true top, and the gap of 5.5 eV is HSE06's by our DFT code.", "At each structure's end our DFT code searched for a lower electronic state, with the net spin free. The atoms were held in that search, so it can miss a state that is lower only once they have moved. For the states that count it found none more than 0.03 eV lower.", "At a charge of +1 the defect was also relaxed from the structure and spin that it has in DD-RSH-CAM, which gave no clearly lower state that it holds tightly. At a charge of 0 the defect was also relaxed from the structure and spin that it has in DD-RSH-CAM, which gave no clearly lower state that it holds tightly.", "With r²SCAN+rVV10, VASP also relaxed the states that are stable or nearly so in a larger supercell, of 200 atoms whose images lie 12.5 Å apart, and corrected them likewise. That changed their energies by 0.00 eV at +3, −0.01 eV at +2, −0.02 eV at +1, −0.05 eV at 0 and −0.05 eV at −1. HSE06 wasn't run in that cell, and its energies at those charges are given the same changes. Any other charge takes the change of the nearest one that was repeated.", "As the Fermi level rises through the gap, the defect's charge goes from +2 to +1, then 0, then −1. (+2/+1) lies 1.49 eV above the valence-band top and 4.03 eV below the conduction-band bottom. (+1/0) lies 3.87 eV above the valence-band top and 1.64 eV below the conduction-band bottom. (0/−1) lies 5.39 eV above the valence-band top and 0.12 eV below the conduction-band bottom.", "Counting from the valence-band top, the study from r²SCAN+rVV10's energies, in the same gap, has (+2/+1) at 1.43 eV; (+1/0) at 3.61 eV; (0/−1) at 5.26 eV.", "At a charge of +2, with four unpaired electrons and 89% of the atoms' spin on one Cr, it has 6 N at 2.20 to 2.38 Å and 6 B at 2.36 to 2.41 Å. At a charge of +1, with five unpaired electrons and 84% of the atoms' spin on one Cr, it has 6 N at 2.18 to 2.65 Å and 5 B at 2.25 to 2.57 Å. At a charge of 0, it has 6 B at 2.20 Å and 6 N at 2.20 Å. At a charge of −1, with three unpaired electrons and 90% of the atoms' spin on one Cr, it has 6 B at 2.15 to 2.38 Å and 6 N at 2.23 to 2.41 Å.", "At a charge of −2 it can rearrange, but the best such structure that was found misses being stable by 0.48 eV where it comes nearest: it has 6 B at 2.07 to 2.22 Å and 5 N at 2.20 Å, and one N atom has moved 0.9 Å away from it.", "The defect's own relaxation in HSE06 gained 0.01 eV at +3, 0.03 eV at +2, 0.02 eV at +1, 0.01 eV at 0, 0.02 eV at −1 and 0.05 eV at −2.", "At a charge of +2 the defect can capture an electron from the conduction-band bottom, which frees 4.03 eV. The atoms then move, by 4.0 amu^½ Å in mass-weighted distance, and give 0.77 eV to phonons, so the emission peaks at 3.26 eV. Of that relaxation, 0.12 eV is the correction for the cell's size, mostly for the ions' polarisation beyond it. The motion and its forces are only those within the cell. Any error in HSE06's gap passes into these energies. So this capture's relaxation probably includes a step from one well to another, which one pair of parabolas doesn't describe, and no phonon energy, Huang–Rhys factor, barrier or width is given. This isn't the light of a transition within Cr's own d or f shells, which wasn't calculated. This hybrid's light, as it's calculated here, wasn't checked against measurement.", "At a charge of +2 at least one starting structure didn't settle, or moved atoms too far out for this cell, and is left out. Each layer's mean position in its plane was held, since in a supercell one defect can make whole layers slide, as it couldn't in a large crystal. Where Cr has a partly filled d or f shell, its levels are less sure, since its starting structures and spins come from semilocal functionals, and a hybrid too can misplace such a shell.", "HSE06 often makes so wide a gap too narrow, by a few tenths of an eV or, in the widest, by over 2 eV, so levels may lie further from one edge or both than is given, and one just inside the true gap may be missed."], "on DD-RSH-CAM": ["Our DFT code then relaxed the perfect cell and twelve of the defect's structures in DD-RSH-CAM, on the same lattice but without dispersion forces. The perfect cell's atoms hardly moved. The valence-band top is the perfect cell's highest level, moved by DD-RSH-CAM's step from its k-point to the true top, and the gap of 6.7 eV is DD-RSH-CAM's by our DFT code. DD-RSH-CAM's share of exact exchange falls from 100% at short range to 26% at long range, which is the inverse of the crystal's electronic permittivity, and is half way between at 0.3 Å.", "At each structure's end our DFT code searched for a lower electronic state, with the net spin free. The atoms were held in that search, so it can miss a state that is lower only once they have moved. At a charge of 0 the state that counts is that search's, with four unpaired electrons, and lies 0.58 eV below the state with two unpaired electrons from which the search began, which is part of its gain on relaxing.", "At a charge of +1 the defect was also relaxed from the structure and spin that it has in HSE06, which gave no clearly lower state that it holds tightly.", "With r²SCAN+rVV10, VASP also relaxed the states that are stable or nearly so in a larger supercell, of 200 atoms whose images lie 12.5 Å apart, and corrected them likewise. That changed their energies by 0.00 eV at +3, −0.01 eV at +2, −0.02 eV at +1, −0.05 eV at 0 and −0.05 eV at −1. DD-RSH-CAM wasn't run in that cell, and its energies at those charges are given the same changes. Any other charge takes the change of the nearest one that was repeated.", "As the Fermi level rises through the gap, the defect's charge goes from +2 to +1, then 0, then −1. (+2/+1) lies 2.36 eV above the valence-band top and 4.37 eV below the conduction-band bottom. (+1/0) lies 5.38 eV above the valence-band top and 1.35 eV below the conduction-band bottom. (0/−1) lies 6.20 eV above the valence-band top and 0.53 eV below the conduction-band bottom.", "Counting from the valence-band top, the study from r²SCAN+rVV10's energies, in HSE06's gap of 5.5 eV, has (+2/+1) at 1.43 eV; (+1/0) at 3.61 eV; (0/−1) at 5.26 eV. That puts (+2/+1) 4.08 eV, (+1/0) 1.90 eV and (0/−1) 0.25 eV below HSE06's conduction-band bottom.", "At a charge of +2, with four unpaired electrons and 91% of the atoms' spin on one Cr, it has 6 N at 2.22 to 2.37 Å and 6 B at 2.37 to 2.41 Å. At a charge of +1, with five unpaired electrons and 86% of the atoms' spin on one Cr, it has 6 N at 2.25 to 2.55 Å and 6 B at 2.31 to 2.59 Å. At a charge of 0, with four unpaired electrons and 87% of the atoms' spin on one Cr, it has 6 B at 2.28 to 2.39 Å and 6 N at 2.36 Å. At a charge of −1, with three unpaired electrons and 84% of the atoms' spin on one Cr, it has 6 B at 2.23 to 2.32 Å and 6 N at 2.30 to 2.36 Å.", "The defect's own relaxation in DD-RSH-CAM gained 0.02 eV at +3, 0.04 eV at +2, 0.05 eV at +1, 0.60 eV at 0, 0.10 eV at −1 and 0.11 eV at −2.", "At a charge of +2 the defect can capture an electron from the conduction-band bottom, which frees 4.37 eV. The atoms then move, by 2.8 amu^½ Å in mass-weighted distance, and give 0.73 eV to phonons, so the emission peaks at 3.64 eV. Of that relaxation, 0.13 eV is the correction for the cell's size, mostly for the ions' polarisation beyond it. The motion and its forces are only those within the cell. By the forces that set off that motion, the phonons' mean energy is 101 meV. That makes the band 0.64 eV wide at half its height in the cold, and 0.65 eV at 300 K. The two states' parabolas cross 4.5 eV up, which is the classical barrier to capture without light. Any error in DD-RSH-CAM's gap passes into these energies. Stiff modes rule the phonons' mean energy, and far softer ones the atoms' motion, so that Huang–Rhys factor can't be trusted. This isn't the light of a transition within Cr's own d or f shells, which wasn't calculated. This hybrid's light, as it's calculated here, wasn't checked against measurement.", "At a charge of +2 at least one starting structure didn't settle, or moved atoms too far out for this cell, and is left out. Each layer's mean position in its plane was held, since in a supercell one defect can make whole layers slide, as it couldn't in a large crystal. Where Cr has a partly filled d or f shell, its levels are less sure, since its starting structures and spins come from semilocal functionals, and a hybrid too can misplace such a shell."]}, "run_times": ["HSE06 single point, with a search for lower states, in our DFT code, 2 runs (96 to 97 atoms): 127 to 183 s each on 8 vCPUs (AMD EPYC).", "HSE06 relaxation, with a search for lower states, in our DFT code, 15 runs (96 to 97 atoms): 59 to 2,657 s each on 8 vCPUs (AMD EPYC, Intel Xeon).", "HSE06 band edges of the host in our DFT code (4 atoms): 4 s on 16 vCPUs (AMD EPYC).", "DD-RSH-CAM single point, with a search for lower states, in our DFT code, 2 runs (96 to 97 atoms): 214 to 312 s each on 8 vCPUs (AMD EPYC).", "DD-RSH-CAM relaxation, with a search for lower states, in our DFT code, 14 runs (96 to 97 atoms): 92 to 5,214 s each on 8 vCPUs (AMD EPYC, Intel Xeon).", "DD-RSH-CAM band edges of the host in our DFT code (4 atoms): 5 s on 16 vCPUs (AMD EPYC).", "HSE06 single point of a reference in our DFT code (2 atoms): 151 s on 8 vCPUs (Intel Xeon).", "r²SCAN+rVV10 single point, with a search for lower states, in our DFT code, 5 runs (96 to 97 atoms): 48 to 230 s each on 8 vCPUs (AMD EPYC, Intel Xeon).", "r²SCAN+rVV10 single point of a reference in our DFT code (2 atoms): 7 s on 8 vCPUs (AMD EPYC)."]}